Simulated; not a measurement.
{"formula": "MnPt5", "space_group": "P-62m", "property": "Bader charges", "method": {"name": "r²SCAN, with Bader's analysis of the density", "program": "our DFT code", "known_error": "In our tests on over 100 crystals, our DFT code's and VASP's mean charges of an element differed by 0.01 e in the median, and by about 0.3 e at most, in perchlorates, where our DFT code's match a calculation with all the electrons."}, "notes": ["Sites are numbered by element in the order of the structure's list, and are given only where an element's atoms differ by 0.05 e or more.", "A Bader charge is not an oxidation state: in a salt it's usually smaller, and in an alloy it also counts how the atoms share the space.", "Our own script averages the atoms' charges, and gives any maximum of the density on a bond between two like atoms of a non-metal or metalloid to those atoms.", "Electrons between the atoms, as in an electride, count as an atom's unless the density has a maximum there.", "The values leave out spin–orbit coupling.", "The remaining notes are on the crystal's structure and ground state.", "r²SCAN can give a metal moments that are too large, or that the real one lacks, and can choose the wrong order."], "caution": "The crystal's structure or ground state is in some doubt; see the notes after the results.", "values": {"mean_charges_e": {"Mn": 1.11, "Pt": -0.22}, "charges_of_unlike_sites_e": {"Pt1": -0.28, "Pt2": -0.18}, "mean_basin_volumes_Å3": {"Mn": 9.8, "Pt": 16.3}}, "structure": {"cell": {"a": 4.799, "c": 4.578}, "sites": [["Mn", "1a", 0, 0, 0], ["Pt", "2c", "1/3", "2/3", 0], ["Pt", "3g", 0.337, 0, 0.5]], "relaxed_in": "r²SCAN", "starting_structure": "a calculated one from the Alexandria database"}, "ground_state": {"method": "r²SCAN", "program": "our DFT code", "energy_above_hull_meV_per_atom": 101, "magnetic_order": "antiferromagnetic"}, "notes_on_the_results": {"notes": ["The remaining notes are on the crystal's structure and ground state.", "The crystal lies 101 meV per atom above another structure of this formula, one from Alexandria in space group Cmmm.", "In its magnetic order, a distortion strains the crystal by up to 0.3%, which is averaged out in the structure that is given."]}, "run_times": {"this_property": ["Our DFT code, r²SCAN single point with Bader charges (12 atoms, 550 k-points, spin-polarised): 49 s on 16 vCPUs (AMD EPYC)."]}}